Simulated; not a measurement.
{"formula": "Sc2MgHf", "space_group": "R3m", "property": "relaxed structure and formation energy", "method": {"name": "r²SCAN", "program": "dft", "known_error": "On alloys and other crystals with few anions or none in our tests, it missed measured formation enthalpies by 0.05 eV per atom and volumes by 1.5% on average. Its competing phases and elements may have used any of our builds. Put on one zero, their energies agreed within 0.13 meV per atom in nine of ten, but about one magnetic run in fifty ended in another state."}, "notes": ["A learned potential took the relaxation's first steps, and DFT finished it. No distortion of lower symmetry was looked for, except any that an order of spins or orbitals brings, so the crystal may be unstable against one.", "The values with spin–orbit coupling rest on a further run, with no atom moved and the spins started along c. All the others leave it out.", "The hull is built from a list of measured and predicted phases of these elements, in the same method. Most of those were relaxed by a learned potential and then loosely by DFT, which in a few left the potential's cell as it was.", "In our tests the cohesive energies of 22 transition metals missed by 0.4 eV per atom on average, and a compound carries its elements' errors in proportion.", "The states at the Fermi level are averaged over about 0.1 eV.", "A label such as Sc1 counts that element's sites, in the structure's order.", "The formation energy is relative to hcp Sc (ferromagnetic in r²SCAN, unlike the real metal; the moments lower that metal by about 40 meV per Sc atom), hcp Mg and hcp Hf."], "caution": "Some of these results are doubtful; see the notes after them.", "values": {"formation_energy_eV_per_atom": 0.047, "energy_above_hull_meV_per_atom": 69, "cohesive_energy_eV_per_atom": 3.99, "band_gap_eV": 0.0, "states_at_fermi_level_per_eV_per_atom": 0.99, "unenhanced_sommerfeld_coefficient_mJ_per_K2_per_mol_of_atoms": 2.33, "density_g_per_cm3": 5.11, "volume_Å3_per_atom": 23.79, "magnetic_order": "antiferromagnetic", "kind_of_order_is_decided_in_this_method": false, "net_moment_μB_per_formula_unit": 0.0, "formation_energy_with_spin_orbit_eV_per_atom": 0.043, "band_gap_with_spin_orbit_eV": 0.0, "states_at_fermi_level_with_spin_orbit_per_eV_per_atom": 0.99, "dimensions_of_bonding": 3, "is_polar": true, "nearest_neighbours_Å": {"Sc–Hf": 3.13, "Mg–Mg": 3.22}, "neighbours": {"Sc1": "3 Hf at 3.15 Å, 6 Sc at 3.22 Å and 3 Mg at 3.34 Å [cuboctahedron]", "Sc2": "3 Hf at 3.13 Å, 6 Sc at 3.22 Å and 3 Mg at 3.32 Å [anticuboctahedron]", "Mg": "6 Mg at 3.22 Å and 6 Sc (3 at 3.32 and 3 at 3.34 Å) [anticuboctahedron]", "Hf": "6 Sc (3 at 3.13 and 3 at 3.15 Å) and 6 Hf at 3.22 Å [cuboctahedron]"}, "lowest_mixture_of_other_formulas": [{"formula": "Sc4Mg3", "space_group": "I4/mmm", "share_of_atoms": 0.583, "formation_energy_eV_per_atom": -0.036, "structure_is_from": "Alexandria"}, {"formula": "ScHf5", "space_group": "P-62m", "share_of_atoms": 0.3, "formation_energy_eV_per_atom": -0.006, "structure_is_from": "the Materials Project"}, {"formula": "Sc", "share_of_atoms": 0.117}], "energy_above_that_mixture_meV_per_atom": 69}, "structure": {"cell": {"a": 3.222, "c": 31.744}, "sites": [["Sc", "3a", 0, 0, 0], ["Sc", "3a", 0, 0, 0.1741], ["Mg", "3a", 0, 0, 0.4207], ["Hf", "3a", 0, 0, 0.5866]], "relaxed_in": "r²SCAN", "before_relaxation": {"source": "a calculated one from the Alexandria database", "space_group": "R3m", "cell": {"a": 3.213, "c": 31.664}, "sites": [["Sc", "3a", 0, 0, 0], ["Sc", "3a", 0, 0, 0.1739], ["Mg", "3a", 0, 0, 0.4206], ["Hf", "3a", 0, 0, 0.5869]]}}, "notes_on_the_results": {"notes": ["Another structure of this formula, one from OQMD in space group P4/mmm, lies 65 meV per atom below the crystal. That structure has a formation energy of −0.018 eV per atom and 23.5 Å³ per atom, and is listed with 4 atoms in its primitive cell. On its own mesh of k-points, that structure's gap is zero in r²SCAN.", "The magnetic order is undecided, since the lowest states are too close to rank with confidence. DFT often gives a metal weak moments that the real one lacks, so this one's may not be real."]}, "run_times": {"relaxation_and_ground_state": ["The learned potential PET-MAD, first guess at the structure, which DFT may not use (4 atoms): 7 s on 4 vCPUs (AMD EPYC).", "r²SCAN single point, 5 runs: from 6 s (4 atoms, 432 k-points, light settings) to 47 s (8 atoms, 256 k-points, spin-polarised, light settings) on 4 vCPUs (Intel Xeon), summing to 1.9 min.", "r²SCAN single point, 3 runs (8 atoms, spin-polarised): from 27 s (216 k-points, light settings) to 51 s (1,323 k-points) on 16 vCPUs (Intel Xeon), summing to 2.1 min.", "r²SCAN relaxation, 2 runs (4 atoms, 432 k-points, spin-polarised, 7 steps): 98 s to 2.2 min each on 4 vCPUs (Intel Xeon).", "r²SCAN relaxation (4 atoms, 2,646 k-points, spin-polarised, 3 steps): 59 s on 16 vCPUs (Intel Xeon).", "r²SCAN single point with band energies (8 atoms, 1,323 k-points, bands at 148 k-points, spin-polarised): 50 s on 16 vCPUs (Intel Xeon).", "r²SCAN single point with density of states (8 atoms, 100 k-points, 800-point k-mesh for the density of states, spin-polarised): 28 s on 16 vCPUs (Intel Xeon).", "r²SCAN+SOC single point with density of states (8 atoms, 100 k-points, 800-point k-mesh for the density of states): 50 s on 16 vCPUs (Intel Xeon).", "Together these used 1.8 vCPU-hours."]}}